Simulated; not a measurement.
{"step": "CCHCHCHCO* → CCHCCHCO* + H*", "face": "Co(0001)", "about": "Part of a network of reactions for the thermal atomic layer deposition of Co on itself. The slab was cut from the crystal at rev-vdW-DF2's lattice (a = 2.478, c = 4.003 Å), and is 6.0 Å thick, with its lowest 50% of atoms held. It's a magnet in rev-vdW-DF2, with up to 1.7 μB on an atom, and the learned potentials that proposed its structures take no spin. In rev-vdW-DF2's tests of this slab with Cl, CO and an adatom, a finer k-mesh than the energies' moved an energy of adsorption by up to 0.02 eV (1.2%), a wider cell (where the site was the same) by 0.01 eV (0.7%), and more held layers by 0.02 eV (0.9%), where the percentages are of those energies' mean size. r²SCAN+rVV10 makes the clean slab a stronger magnet than rev-vdW-DF2 does (1.80 μB an atom against 1.67), and can stand apart on it: counted from CH₄ and H₂, it puts a C atom 0.67 eV higher, against at most 0.13 on the pure metals without spin.", "method": "Plane-wave PAW DFT in our DFT code. rev-vdW-DF2 made the structures and vibrations, from starts that learned potentials proposed, and r²SCAN+rVV10, optB88-vdW and RPBE are single points on those structures. optB88-vdW is close kin to rev-vdW-DF2, so their agreement shows little, and RPBE has no dispersion, so it binds large fragments too weakly. A star marks what is adsorbed. Each fragment is alone in its cell on a clean face, where a film that grows is crowded and rough. Energies are electronic, with no zero-point energy unless they say so. The slab is Co64, with its lowest 32 atoms held, in a cell of 0.85 nm² by 22.5 Å, with a dipole correction. Its k-mesh is 2×2 shifted for structures and 3×3 shifted for energies, which are extrapolated from a Gaussian smearing of 0.2 eV. Each energy had a search for lower electronic states. rev-vdW-DF2's also tested for a magnet, and the other methods have spin only where it found one. Wavenumbers are with the slab held still, so by the reduced mass the stretch of a bond to one of its atoms is too low, by up to about half where that atom is much the lighter. Reactants and products are each at their lowest found, and apart, from runs that aren't among those timed here. Atoms count as bonded within 1.22 times the sum of their covalent radii plus 0.1 Å, and hollows of different stacking aren't told apart.", "search": "The learned potential PET-MAD began 18 scans and 40 guesses with the bonds half made, and refined the lowest, which it also tried at 24 other places. Another learned potential climbed from 32 copies of the lowest tops. DFT tried 2 of the lowest paths, and a lower one may exist. Moves between sites and conformers are taken to be faster than the step. One calculator jumped between all these structures, which is the likely cause of any warning on its trajectory's energy.", "known_errors": ["Against 15 barriers of small molecules on Ru, Rh, Ir and NiAl, derived from measurements (three are those of functionals that match molecular beams, one of them RPBE), the mean absolute error was 0.41 eV (46% of the mean size) in rev-vdW-DF2, 0.50 (55%) in r²SCAN+rVV10, 0.35 (39%) in optB88-vdW and 0.16 (18%) in RPBE. On average rev-vdW-DF2 put the 7 from the gas 0.56 eV (77%) too low, the 5 splittings on the surface 0.29 eV (31%) too low and the 3 recombinations 0.28 eV (22%) too high. In rev-vdW-DF2, 29 differences between them of over 0.2 eV (0.87 on average) were 58% off, and 86% had the right sign. So rev-vdW-DF2 missed our pass mark (0.2 eV and 25%, with differences under 50% off and 85% right in sign). RPBE met it. Trends between faces are barely tested. No measured case had a halogen, a precursor or a large ligand, or was on Mo or a silicide.", "A random 162 steps were searched again on PET-MAD alone, about three times as hard and from another seed. In rev-vdW-DF2 its top was over 0.1 eV lower (about 14% of a typical barrier) in 24, and that much higher in 11. Only 10 of the lower ones were converged saddles that lead to the products, and those were at most 0.5 eV lower.", "As a test of the program alone, VASP made r²SCAN+rVV10 single points on the same structures for 1099 steps of smaller fragments without spin. Its barriers differed from our DFT code's by a mean 0.004 eV (0.6% of their mean size), and by at most 0.03."], "outcome": "The top is a saddle that was converged on DFT's forces, with a negative curvature along its mode. DFT relaxations from its two sides gave the structures before and after it. Those could stop at 0.05 eV/Å, so either may be a shelf and no true minimum.", "top_above_the_reactants_eV": {"rev-vdW-DF2": 0.58, "r²SCAN+rVV10": 0.74, "optB88-vdW": 0.67, "RPBE": 0.72, "range": "0.16 eV, 24% of their mean size (0.16 eV without RPBE)"}, "reaction_energy_eV": {"rev-vdW-DF2": 0.07, "r²SCAN+rVV10": 0.15, "optB88-vdW": 0.13, "RPBE": 0.17, "range": "0.10 eV, 77% of their mean size (0.08 eV without RPBE)", "signs": "agree"}, "rates": {"about": "By transition-state theory, at kT/h over the highest in free energy of the top and the two sides, with no tunnelling, diffusion or count of equivalent paths. Where two fragments meet, a constant is per site, and is to be multiplied by both coverages. The adsorbate's atoms vibrate harmonically on a rigid slab, with imaginary modes and those under 50 cm⁻¹ raised to that, which understates the entropy of what is loosely bound.", "°C": [200, 300, 400], "forward": {"rev-vdW-DF2_zero_point_change_to_the_top_eV": -0.18, "rev-vdW-DF2_prefactor_over_the_top_at_300_°C_per_s": "8.6e+12", "log10_rate_constant_per_s": {"rev-vdW-DF2": [8.6, 9.4, 10.0], "r²SCAN+rVV10": [6.9, 8.0, 8.8], "optB88-vdW": [7.7, 8.7, 9.4], "RPBE": [7.2, 8.2, 9.0], "range": [1.7, 1.4, 1.2], "range_without_RPBE": [1.7, 1.4, 1.2]}}, "backward": {"rev-vdW-DF2_zero_point_change_to_the_top_eV": -0.02, "rev-vdW-DF2_prefactor_over_the_top_at_300_°C_per_s": "9.9e+12", "log10_rate_constant_per_s": {"rev-vdW-DF2": [7.8, 8.7, 9.4], "r²SCAN+rVV10": [6.9, 8.0, 8.8], "optB88-vdW": [7.5, 8.5, 9.2], "RPBE": [7.4, 8.4, 9.2], "range": [0.9, 0.7, 0.6], "range_without_RPBE": [0.9, 0.7, 0.6]}}}, "in_rev-vdW-DF2": {"apart": {"CCHCHCHCO*": "C to 3 Co; C to 1 Co (×3); C to 2 Co; O to 2 Co", "CCHCCHCO*": "C to 3 Co (×3); C to 1 Co (×2); O to 1 Co", "H*": "H to 3 Co"}, "along_the_path": {"before": {"eV_against_the_top_on_the_structures_mesh": -0.34, "parting_C4–H5_Å": 1.14, "bonded": "C to 3 Co (×2); C to 1 Co (×2); C to 2 Co; H to 1 Co; O to 1 Co"}, "top": {"eV_against_the_top_on_the_structures_mesh": 0.0, "parting_C4–H5_Å": 1.61, "bonded": "C to 3 Co (×3); C to 1 Co (×2); H to 1 Co; O to 1 Co"}, "after": {"eV_against_the_top_on_the_structures_mesh": -0.46, "parting_C4–H5_Å": 2.67, "bonded": "C to 3 Co (×3); C to 1 Co (×2); H to 3 Co; O to 1 Co"}}, "at_the_top": {"bonds_to_the_slab_Å": {"C1–Co(s)": [1.86, 1.86, 1.93], "C2–Co(s)": [2.08], "C4–Co(s)": [1.94, 2.21, 2.3], "H5–Co(s)": [1.52], "C6–Co(s)": [2.14], "C8–Co(s)": [1.93, 2.13, 2.25], "O9–Co(s)": [1.98]}, "own_bonds_Å": {"C1–C2": 1.42, "C2–H3": 1.1, "C2–C4": 1.45, "C4–C6": 1.43, "C6–H7": 1.1, "C6–C8": 1.43, "C8–O9": 1.3}, "bader_charge_e": -1.45, "bader_charges_e": {"C1": -0.51, "C2": -0.08, "H3": 0.06, "C4": -0.23, "H5": -0.04, "C6": -0.09, "H7": 0.06, "C8": 0.42, "O9": -1.03}, "work_function_eV": {"clean": 5.21, "with_it": 4.88}, "d_band_centre_of_the_bonded_atoms_when_clean_eV": -1.39, "moment_of_the_cell_μB": {"clean": 106.89, "with_it": 102.7}, "largest_move_of_a_slab_atom_Å": 0.1, "wavenumbers_cm-1": "809i 146 180 224 276 304 369 416 417 431 475 492 506 541 649 775 805 1071 1081 1112 1166 1276 1319 1353 1826 3016 3017", "structure_Å": "C1 0.00 0.00 1.19; C2 -0.28 1.12 2.01; H3 0.37 1.43 2.84; C4 -1.40 1.95 1.59; H5 -2.75 1.07 1.50; C6 -1.59 3.27 2.11; H7 -0.97 3.65 2.93; C8 -2.60 4.11 1.55; O9 -2.82 5.32 1.96; Co(s) 0.09 1.52 0.01; Co(s) 1.32 -0.67 0.06; Co(s) -1.22 -0.75 0.01; Co(s) -1.16 3.64 0.05; Co(s) -2.46 1.43 0.05; Co(s) -2.44 5.81 0.08; Co(s) -3.68 3.58 0.04"}}, "doubts": ["Some of these results are doubtful; see the notes after them."], "notes_on_the_results": {"doubts": ["CCHCHCHCO* changes the cell's moment by -3.4 μB in rev-vdW-DF2, but by -1.3 in r²SCAN+rVV10, so their magnetic states may differ.", "CCHCCHCO* changes the cell's moment by -3.8 μB in rev-vdW-DF2, but by -1.6 in r²SCAN+rVV10, so their magnetic states may differ.", "The top changes the cell's moment by -4.2 μB in rev-vdW-DF2, but by -1.7 in r²SCAN+rVV10, so their magnetic states may differ."]}, "run_times": ["a search for a fragment's poses with the learned potential PET-MAD (73 atoms): 609 s on 16 vCPUs (AMD EPYC).", "a search for a step's saddles with the learned potential PET-MAD (73 atoms): 1,118 s on 16 vCPUs (AMD EPYC).", "rev-vdW-DF2 search for a saddle and its ends in our DFT code, with the learned potential PET-MAD choosing the steps (73 atoms): 1,482 s on 16 vCPUs (Intel Xeon).", "rev-vdW-DF2 relaxation of a slab in our DFT code (64 atoms): 82 s on 16 vCPUs (Intel Xeon).", "rev-vdW-DF2 single point on a slab in our DFT code, with a search for lower electronic states, 3 runs (64 to 73 atoms): 138 to 437 s each on 16 vCPUs (Intel Xeon).", "r²SCAN+rVV10 single point on a slab in our DFT code, with a search for lower electronic states, 2 runs (64 to 73 atoms): 241 to 291 s each on 16 vCPUs (AMD EPYC).", "optB88-vdW single point on a slab in our DFT code, with a search for lower electronic states, 2 runs (64 to 73 atoms): 277 to 279 s each on 16 vCPUs (Intel Xeon).", "RPBE single point on a slab in our DFT code, with a search for lower electronic states, 2 runs (64 to 73 atoms): 124 to 193 s each on 16 vCPUs (AMD EPYC).", "searches for saddles and their ends with a learned potential, and not DFT (73 atoms): 7 s on one shared H100.", "rev-vdW-DF2 force constants of an adsorbate by finite differences in our DFT code, 2 runs (73 atoms): 813 to 966 s each on 16 vCPUs (Intel Xeon)."]}